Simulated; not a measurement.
{"formula": "YMnRu", "space_group": "Imma", "property": "magnetic moments under pressure", "method": {"name": "r²SCAN, from cells of slightly less and more volume with the shape and atoms relaxed, at 0 K", "program": "dft", "known_error": "In our tests of r²SCAN on three strongly magnetic metals, the net moment's fall with pressure was within 12% of the measured one in two of them, but three times too small in YFe₂, and in 29 crystals whose d ln m/d ln V was 1 or more, another meta-GGA found no magnetic order in half, and typically differed by a factor of two in the rest."}, "notes": ["r²SCAN can give V, Cr or Mn moments that are too large, or that the real metal lacks, and may then make it far too soft. In one test, on ten metals in which a third or more of the atoms were of those elements and had at least 1 μB, three bulk moduli were 24 to 43% below the measured ones, and the rest within 18%.", "The remaining notes are on the crystal's structure and ground state.", "r²SCAN can give a metal moments that are too large, or that the real one lacks, and can choose the wrong order.", "r²SCAN's large moments on Mn made several metals' volumes over 5% too large in our tests."], "values": {"log_moment_slope_with_log_volume": 0.82, "hydrostatic_bulk_modulus_GPa": 111}, "structure": {"cell": {"a": 5.454, "b": 5.183, "c": 7.67}, "sites": [["Y", "4e", 0, 0.25, 0.624], ["Mn", "4a", 0, 0, 0], ["Ru", "4c", 0.25, 0.25, 0.25]], "relaxed_in": "r²SCAN", "starting_structure": "a calculated one from the Alexandria database"}, "ground_state": {"method": "r²SCAN", "program": "dft", "energy_above_hull_meV_per_atom": 0, "magnetic_order": "antiferromagnetic"}, "notes_on_the_results": {"notes": ["With 2% less and more volume (steps of 0.02 in ln V), and the shape and atoms relaxed, in the same magnetic order, the pressure changes by +2.32 and −2.13 GPa, which is a bulk modulus of 111 GPa. Each 1% of volume changes a by 0.25%, b by 0.45% and c by 0.30%.", "The integral of the spin density's size, which is 1.42 μB per atom, changes by −1.66% when squeezed and by +1.61% when stretched, so d ln m/d ln V is 0.82."]}, "run_times": {"this_property": ["r²SCAN relaxation in a fixed cell, 8 runs (6 atoms, 10×10×10 k-mesh, spin-polarised): from 21 s (3 steps) to 50 s (1 step) on 16 vCPUs, summing to 4.5 min."]}}